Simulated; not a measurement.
{"formula": "Tb3Ru2Ge3", "space_group": "Cmcm", "property": "Bader charges", "method": {"name": "r²SCAN, with Bader's analysis of the density", "program": "our DFT code", "known_error": "In our tests on ten compounds of lanthanides with 4f in the core, our DFT code's charge on the lanthanide was 0.03 to 0.08 e higher than VASP's, and no other element's differed by more."}, "notes": ["Sites are numbered by element in the order of the structure's list, and are given only where an element's atoms differ by 0.05 e or more.", "A Bader charge is not an oxidation state: in a salt it's usually smaller, and in an alloy it also counts how the atoms share the space.", "Our own script averages the atoms' charges, and gives any maximum of the density on a bond between two like atoms of a non-metal or metalloid to those atoms.", "Electrons between the atoms, as in an electride, count as an atom's unless the density has a maximum there.", "The remaining notes are on the crystal's structure and ground state.", "Tb is calculated as trivalent, with its 4f electrons held in the core, so their moment and levels are left out. Its PAW file is pslibrary's, regenerated with an added f projector that was set by agreement with VASP."], "values": {"mean_charges_e": {"Tb": 1.5, "Ru": -0.98, "Ge": -0.85}, "charges_of_unlike_sites_e": {"Ge1": -1.46, "Ge2": -0.55}, "mean_basin_volumes_Å3": {"Tb": 17.8, "Ru": 21.6, "Ge": 21.5}}, "structure": {"cell": {"a": 4.248, "b": 10.872, "c": 13.965}, "sites": [["Tb", "4c", 0, 0.1457, 0.25], ["Tb", "8f", 0, 0.4206, 0.1126], ["Ru", "8f", 0, 0.286, 0.5817], ["Ge", "4c", 0, 0.8339, 0.25], ["Ge", "8f", 0, 0.118, 0.0405]], "relaxed_in": "r²SCAN", "starting_structure": "a calculated one from the Materials Project"}, "ground_state": {"method": "r²SCAN", "program": "our DFT code", "energy_above_hull_meV_per_atom": 18, "magnetic_order_without_4f_moments": "none"}, "run_times": {"this_property": ["Our DFT code, r²SCAN single point with Bader charges (16 atoms, 288 k-points): 25 s on 16 vCPUs (AMD EPYC)."]}}